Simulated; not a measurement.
{"material": "amorphous Al₃₄Ge₃₁Si₃₀Sr₅ oxide", "nominal_atomic_percent": {"Al": 12.23, "Ge": 11.15, "O": 64.03, "Si": 10.79, "Sr": 1.8}, "how_its_cells_were_made": "The learned potential PET-MAD-S 1.6 cooled 6 melts of about 99 atoms (starting temperature 4000 to 4400 K) at 87 to 96 K/ps, with its pressure corrected to DFT's, to 45% of their starting temperature, and then to 300 K in a few ps. VASP, in r²SCAN+rVV10 without spin, then relaxed each glass's atoms and volume at 0 K. Springs kept the hot anions from pairing. So fast a quench leaves more disorder than a real glass has, and the composition may really crystallise or unmix.", "cell": "Number 4 of 6. One cell's values scatter about the glass's.", "atoms_in_the_cell": {"Al": 12, "Ge": 11, "O": 63, "Si": 11, "Sr": 1}, "structure": {"method": "A learned potential's quench, last relaxed in r²SCAN+rVV10 by our DFT code.", "cubic_cell_side_angstrom": 11.009, "positions_angstrom": {"Al": [[4.16, 9.35, 8.2], [4.96, 2.41, 2.75], [9.71, 3.83, 6.09], [5.76, 5.16, 9.58], [4.48, 4.09, 5.38], [3.27, 4.29, 2.25], [7.28, 7.8, 1.16], [8.68, 6.15, 10.17], [1.53, 9.29, 7.5], [6.22, 0.81, 8.96], [6.43, 2.66, 6.53], [10.35, 10.27, 6.29]], "Ge": [[0.73, 4.5, 3.69], [7.48, 5.46, 5.22], [2.16, 0.93, 6.77], [0.77, 5.24, 10.35], [5.74, 10.69, 5.86], [1.34, 7.08, 5.2], [8.37, 10.64, 0.36], [9.96, 7.24, 7.16], [0.73, 9.53, 3.47], [6.81, 8.9, 9.33], [9.03, 5.24, 2.3]], "O": [[7.0, 2.11, 8.11], [5.41, 1.31, 10.39], [1.9, 5.56, 4.52], [8.92, 3.52, 1.91], [8.25, 1.3, 0.9], [2.39, 1.07, 5.07], [0.41, 2.36, 9.6], [8.48, 6.43, 1.12], [10.84, 10.3, 4.67], [9.98, 10.64, 10.69], [5.01, 6.32, 10.58], [4.78, 3.74, 9.69], [8.9, 0.17, 6.19], [2.54, 8.53, 8.86], [6.84, 9.48, 5.28], [10.74, 8.87, 7.42], [7.84, 9.45, 1.44], [7.6, 7.76, 10.37], [7.44, 10.59, 9.77], [7.86, 5.69, 3.56], [4.31, 3.79, 3.65], [2.89, 1.93, 10.32], [5.69, 7.57, 1.73], [6.54, 6.92, 5.78], [1.21, 6.91, 10.55], [1.29, 4.72, 8.74], [8.35, 2.72, 5.8], [4.67, 2.65, 6.36], [4.25, 3.05, 1.22], [5.56, 10.75, 7.63], [10.71, 3.61, 4.74], [6.32, 4.22, 5.52], [7.45, 8.62, 7.75], [7.47, 4.91, 9.92], [1.51, 3.93, 0.32], [2.36, 10.1, 3.27], [10.07, 5.03, 10.59], [8.73, 1.27, 3.58], [0.18, 6.33, 6.32], [6.63, 1.13, 5.35], [1.94, 2.54, 7.39], [2.06, 8.38, 6.08], [5.16, 9.18, 9.62], [10.93, 9.92, 1.97], [4.11, 5.72, 5.91], [10.34, 3.33, 7.61], [3.56, 5.89, 1.77], [4.27, 10.3, 5.11], [10.69, 5.51, 2.67], [0.69, 7.81, 3.72], [0.88, 1.12, 0.79], [0.69, 0.01, 7.16], [4.22, 0.93, 3.09], [8.94, 7.94, 5.83], [6.64, 2.49, 2.67], [1.8, 3.53, 2.78], [9.46, 6.75, 8.69], [4.71, 8.16, 7.05], [8.79, 5.3, 6.32], [2.98, 10.58, 7.6], [3.36, 8.13, 0.47], [1.35, 9.63, 10.77], [5.75, 5.86, 7.99]], "Si": [[7.42, 8.31, 6.18], [0.35, 10.59, 0.58], [8.31, 1.23, 5.15], [4.38, 2.54, 10.63], [4.42, 6.95, 0.92], [1.44, 2.34, 10.87], [5.06, 6.63, 6.8], [2.15, 8.25, 10.45], [3.3, 0.12, 4.08], [0.79, 3.25, 8.26], [8.13, 2.14, 2.32]], "Sr": [[8.8, 2.94, 9.73]]}}, "density": {"method": "The volume that VASP's r²SCAN+rVV10 gave after the learned potential's quench.", "known_error": "It was 4% from the measured density (root mean square) in 45 oxide glasses and dense films.", "g_per_cm3": 3.15}, "thermal_conductivity": {"method": "Calculated by the harmonic theory of Allen and Feldman, in r²SCAN+rVV10 without spin, by our plane-wave PAW DFT code. That relaxed the cell's atoms again at its volume, to 0.003 eV/Å, and found its force constants by perturbation theory, at 500 eV and Γ. They were interpolated to 4×4×4 wavevectors, with the long-ranged forces of the Born charges. A mode's diffusivity sums its couplings to the others by the heat flux, and we gave that sum's delta function a Gaussian's standard deviation of 1.4 meV, which is four spacings of the lower half of the modes. The modes have Bose–Einstein statistics, and the structure is frozen at every temperature. Anharmonicity, the long free paths of sound waves, any electrons' heat and a film's interfaces are left out.", "known_error": "It usually reads low, and it failed its check on films. For about 55 bulk oxide glasses at room temperature, it gave a median 0.8 of the measured value, and 0.65 to 1.1 for eight in ten. About a quarter of those were measured as diffusivities, which we multiplied by our own heat capacities. For 19 oxide and nitride films the median was 0.8 too, but that range was 0.5 to 1.6, and it predicted the changes between one laboratory's films no better than assuming none. In–Zn and In–Ga–Zn oxides read 0.45 to 0.75, and no oxide of Hf or Zr could be checked. Other temperatures are nearly unchecked, and the cold values can be much lower still, as Si₃N₄'s was at 100 K.", "at_300_k_w_per_m_k": 0.791, "along_x_y_and_z_at_300_k_w_per_m_k": [0.819, 0.841, 0.712], "by_temperature_w_per_m_k": {"100 K": 0.415, "150 K": 0.568, "200 K": 0.669, "250 K": 0.739, "300 K": 0.791, "400 K": 0.859, "500 K": 0.9, "600 K": 0.926}}, "dielectric_response": {"method": "Perturbation theory in r²SCAN+rVV10 by our DFT code, on a shifted 2×2×2 mesh, with the ions' part from the harmonic modes at Γ. One soft mode can dominate that part in a cell.", "known_error": "These weren't themselves checked against measurements. In 356 oxide cells both constants were a median 2% above those of a method in VASP, whose static constant erred by about 25% against measured oxides. That one was 1.6 to 1.8 times too high for five of nine films with much La or Zr, and only 0.4 to 0.6 of the four highest measured constants, those of Nb₂O₅, SrTa₂O₆, LaLuO₃ and a bismuth borate.", "electronic_dielectric_constant": 2.57, "static_dielectric_constant": 6.0, "mean_born_charges_e": {"Al": 2.74, "Ge": 3.25, "O": -1.7, "Si": 3.25, "Sr": 2.42}}, "run_times": ["r²SCAN+rVV10 relaxation, perturbation theory with a field and Allen–Feldman sums in our DFT code (98 atoms): 452 s on 16 vCPUs (AMD EPYC)."]}